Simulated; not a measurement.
{"formula": "Gd2Ta2O7Cl2", "space_group": "C2/m", "property": "refractive index and optical absorption", "method": {"name": "r²SCAN by independent particles, moved to HSE06's gap, without excitons, local fields, phonons or spin–orbit coupling", "program": "dft", "known_error": "We have no test on magnets, and in our tests on 54 other crystals with direct gaps over 1.2 eV, it missed the refractive index measured below the gap by 3% on average."}, "notes": ["In a magnet one shift for all transitions is crude, and those within an ion's own shell, which colour many such crystals, are missing. r²SCAN misplaces the f levels of Gd, so the transitions from or to them are unreliable.", "The onsets share the error of HSE06's gap. In our tests on 35 oxides of early transition metals to which it gave over 4 eV, HSE06's gap was always wider than the measured one, mostly an edge of absorption, by 1.0 eV on average.", "The remaining notes are on the crystal's structure and ground state.", "In a wide-gap oxide of Ti, V, Nb, Ta, Mo or W, the gap in r²SCAN is typically 0 to 15% below the measured edge of absorption, by our tests.", "r²SCAN can choose the wrong magnetic order, or give one to a crystal that really has none."], "structure": {"cell": {"a": 15.288, "b": 3.891, "c": 6.842, "beta": 113.97}, "sites": [["Gd", "4i", 0.3056, 0, 0.3374], ["Ta", "4i", 0.0349, 0, 0.3007], ["O", "2a", 0, 0, 0], ["O", "4i", 0.0822, 0, 0.6559], ["O", "4i", 0.1773, 0, 0.4357], ["O", "4i", 0.4516, 0, 0.6565], ["Cl", "4i", 0.3205, 0, 0.9345]], "relaxed_in": "r²SCAN", "starting_structure": "a calculated one from the Open Quantum Materials Database"}, "values": {"refractive_index_at_long_wavelengths": 2.09, "electronic_permittivity": 4.36, "refractive_index_at_589_nm": 2.13, "refractive_index_at_589_nm_by_polarisation": {"at 40° from c": 2.11, "at 16° from a": 2.14, "along b": 2.15}, "birefringence_at_long_wavelengths": 0.028, "birefringence_at_589_nm": 0.035, "abbe_number": 35, "onset_of_direct_absorption_at_1_per_μm_eV": 4.78, "onset_above_band_gap_eV": 0.15, "onset_of_direct_absorption_at_10_per_μm_eV": 5.54, "direct_absorption_at_589_nm_per_μm": 0, "efficiency_of_an_ideal_solar_cell_0.5_μm_thick_by_direct_absorption_percent": 0.0}, "ground_state": {"method": "r²SCAN", "program": "dft", "energy_above_hull_meV_per_atom": 0, "magnetic_order": "antiferromagnetic"}, "notes_on_the_results": {"notes": ["Every transition is moved up by 0.97 eV, which makes the least direct gap 4.70 eV, as in HSE06. The band gap in HSE06 is 4.64 eV, and without phonons nothing is absorbed between the two.", "The transition across r²SCAN's least direct gap is weak: its Kane energy 2|p|²/m is 0.14 eV, as a mean over polarisations. The first transition at that point whose mean Kane energy is 1 eV or more lies 0.87 eV higher.", "Some polarisation reaches 1 per μm at 4.72 eV, and at 5.20 eV all of them do, a spread of 0.48 eV. The first polarisation lies along b and the last at 5° from c, 89° apart. In between, the strongest absorption falls back to 2.0 per μm, at 4.90 eV.", "Up to 12 eV, the mean ε₂, smoothed by 0.1 eV, has peaks of 4.8 at 6.6 eV and 6.7 at 9.8 eV."]}, "run_times": {"this_property": ["HSE06 single point with band energies (26 atoms, 18 k-points, bands at 8 k-points, spin-polarised): 68 s on 16 vCPUs (AMD EPYC).", "r²SCAN single point with independent-particle optics (26 atoms, 120 k-points, 60-point k-mesh for the optics, 265 bands, k·p interpolation between the k-points, spin-polarised): 3.0 min on 16 vCPUs (AMD EPYC).", "r²SCAN single point with independent-particle optics (26 atoms, 120 k-points, 1 k-point for the optics, 114 empty bands, spin-polarised): 75 s on 16 vCPUs (AMD EPYC).", "Together these used 85 vCPU-minutes."]}}